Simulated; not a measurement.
{"fragment": "Ru(CO)", "formula": "RuCO", "covered_by": "N*, 4 in the cell, or 3.9 a nm²", "face": "Ru(0001)", "about": "Part of a network of reactions for the thermal atomic layer deposition of Ru on itself. The slab was cut from the crystal at rev-vdW-DF2's lattice (a = 2.711, c = 4.276 Å), and is 6.4 Å thick, with its lowest 50% of atoms held. In rev-vdW-DF2's tests of this slab with Cl, CO and an adatom, a finer k-mesh than the energies' moved an energy of adsorption by up to 0.01 eV (0.5%), a wider cell (where the site was the same) by 0.01 eV (0.6%), and more held layers by 0.07 eV (3.3%), where the percentages are of those energies' mean size.", "method": "Plane-wave PAW DFT in our DFT code. rev-vdW-DF2 made the structures and vibrations, from starts that learned potentials proposed, and r²SCAN+rVV10, optB88-vdW and RPBE are single points on those structures. optB88-vdW is close kin to rev-vdW-DF2, so their agreement shows little. RPBE has no dispersion, so it binds large fragments too weakly, to the slab and to each other. A star marks what is adsorbed. Energies are electronic, with no zero-point energy unless they say so. PET-MAD ran with D3 dispersion. The slab is Ru64, with its lowest 32 atoms held, in a cell of 1.02 nm² by 22.5 Å, with a dipole correction. Its k-mesh is 2×2 shifted for structures and 3×3 shifted for energies, which are extrapolated from a Gaussian smearing of 0.2 eV. Each energy had a search for lower electronic states. rev-vdW-DF2's also tested for a magnet, and the other methods have spin only where it found one. In a bond or a structure the slab's atoms are marked (s) and the layer's (l), and z is from the slab's highest atom under the layer alone. Atoms count as bonded within 1.22 times the sum of their covalent radii plus 0.1 Å, and hollows of different stacking aren't told apart. Wavenumbers are with the slab held still, so by the reduced mass the stretch of a bond to one of its atoms is too low, by up to about half where that atom is much the lighter. The layer is held still too, so the stretch of a heavy atom's bond to one of its light atoms can be several times too low. The layer's copies are spectators, and whatever the equation names is added to them. Every structure has that same count, which stay whole on the slab but are arranged anew, and its energy is taken against the layer alone, as its own search arranged it, which needn't be the lowest way. What is added can squeeze the spectators into the rest of a small cell, which can cost more than on a wide face at this coverage. Only a metal atom that is added, bare or in a complex, may bond to spectators, and not if one of its ligands is their like. Any other bond to one counts as another species, and so as another step. Whether such a layer would form, or last at a process's temperature, isn't tested here.", "the_layer_alone_in_rev-vdW-DF2": {"copies_by_their_bonds": {"N to 3 Ru": 4}}, "known_errors": ["Against 9 binding energies of H, O and small molecules on Ru, Rh and Ir, derived from measurements, the mean absolute error was 0.33 eV (29% of the mean size) in rev-vdW-DF2, 0.49 (43%) in r²SCAN+rVV10, 0.33 (29%) in optB88-vdW and 0.29 (25%) in RPBE. In rev-vdW-DF2, all of them were too strong. RPBE's error is mostly that of NH₃ and two alkanes, which it binds too weakly or not at all. In rev-vdW-DF2, 7 differences between them of over 0.2 eV (0.61 on average) were 25% off, and 100% had the right sign. So rev-vdW-DF2 missed our pass mark (0.2 eV and 25%, with differences under 50% off and 85% right in sign). Trends between faces are barely tested. No measured case had a halogen, a precursor or a large ligand, or was on Mo or a compound.", "In all 26 whole reactions that were checked against tabulated enthalpies (of metal halides, carbonyls and RuO₄), all four methods put the way from the gaseous precursor to the film too far uphill, by a mean 1.6 to 1.9 eV a molecule (47% to 57% of the mean size). Their spread doesn't show this error, and how it's shared among the steps is unknown.", "That check is of clean faces. Among spectators only two values were checked, water's binding among O on Ru and CO's barrier to burning among O on Rh (with 0.44 of a layer, against the measured 0.5), and the mean absolute error was 0.18 eV (20% of the mean size) in rev-vdW-DF2, 0.33 (37%) in r²SCAN+rVV10, 0.18 (21%) in optB88-vdW and 0.27 (30%) in RPBE. These are too few for a pass.", "A lower arrangement may exist. A fragment that is no step's reactant has seldom had such a start.", "Of 161 random states and tops on covered faces, a search twice as long from another seed found one lower by over 0.1 eV for 29 (18%), by 1.12 eV at most, and only a higher one for 25. It found one for 1 of the 2 that had none.", "In 14 random cases with no spin in the narrower cells, VASP's r²SCAN+rVV10 gave the saddles' heights over their two ends within 0.008 eV of this program's on average (1.0% of their mean size), and 0.04 eV at worst."], "search": "The learned potential PET-MAD relaxed 56 starts, and then 32 changes to the lowest. Another learned potential relaxed the lowest again. DFT relaxed 5 of the proposed structures.", "reaction": "Ru(solid) + CH4(g) + H2O(g) → Ru(CO)* + 3 H2(g)", "its_energy_eV": {"covered": {"rev-vdW-DF2": 2.66, "r²SCAN+rVV10": 2.92, "optB88-vdW": 2.48, "RPBE": 2.82, "range": "0.44 eV, 16% of their mean size (0.44 eV without RPBE)", "signs": "agree"}, "clean": {"rev-vdW-DF2": 2.26, "r²SCAN+rVV10": 2.43, "optB88-vdW": 2.13, "RPBE": 2.52}}, "rise_from_the_clean_face_eV": {"rev-vdW-DF2": 0.41, "r²SCAN+rVV10": 0.48, "optB88-vdW": 0.36, "RPBE": 0.29, "range": "0.19 eV, 49% of their mean size (0.12 eV without RPBE)", "signs": "agree"}, "in_rev-vdW-DF2": {"bonded": "Ru to 3 Ru; Ru to a spectator's N", "bonded_on_the_clean_face": "Ru to 3 Ru; C to 1 Ru", "bonds_to_the_slab_Å": {"Ru1–Ru(s)": [2.52, 2.69, 2.77]}, "own_bonds_Å": {"Ru1–C2": 1.87, "C2–O3": 1.16}, "bader_charge_e": 0.26, "bader_charges_e": {"Ru1": 0.5, "C2": 0.85, "O3": -1.1}, "work_function_eV": {"the_layer_alone": 5.59, "with_it": 5.43}, "wavenumbers_cm-1": "37 56 86 129 217 377 416 482 1933", "to_the_nearest_spectators_Å": ["Ru1–N(l) 1.94", "C2–N(l) 3.48", "Ru1–N(l) 4.29"], "structure_Å": "Ru1 0.00 0.00 2.09; C2 -0.41 1.52 3.10; O3 -0.77 2.46 3.67; Ru(s) -0.17 -1.74 -0.06; Ru(s) -1.54 0.69 0.00; Ru(s) 1.21 0.58 -0.04; N(l) -1.45 -0.92 1.17; N(l) 1.18 3.80 1.02; N(l) 2.54 -3.30 1.03"}, "run_times": ["a search for a fragment's layers with the learned potential PET-MAD (84 atoms): 798 s on 16 vCPUs (AMD EPYC).", "anneals by molecular dynamics, and relaxations with a learned potential, and not DFT (68 atoms): 113 s on one shared H100.", "relaxations with a learned potential, and not DFT, 2 runs (68 to 71 atoms): 1 to 2 s each on one shared H100.", "rev-vdW-DF2 relaxation of a slab in our DFT code, 9 runs (68 to 71 atoms): 31 to 349 s each on 16 vCPUs (AMD EPYC, Intel Xeon).", "rev-vdW-DF2 single point on a slab in our DFT code, with a search for lower electronic states, 3 runs (68 to 71 atoms): 22 to 1,202 s each on 16 vCPUs (AMD EPYC, Intel Xeon).", "a search for a fragment's poses with the learned potential PET-MAD (67 atoms): 202 s on 16 vCPUs (AMD EPYC).", "a search for a fragment's poses among spectators with the learned potential PET-MAD (71 atoms): 201 s on 16 vCPUs (AMD EPYC).", "r²SCAN+rVV10 single point on a slab in our DFT code, with a search for lower electronic states, 2 runs (68 to 71 atoms): 116 to 187 s each on 16 vCPUs (AMD EPYC, Intel Xeon).", "optB88-vdW single point on a slab in our DFT code, with a search for lower electronic states, 2 runs (68 to 71 atoms): 35 to 91 s each on 16 vCPUs (AMD EPYC, Intel Xeon).", "RPBE single point on a slab in our DFT code, with a search for lower electronic states, 2 runs (68 to 71 atoms): 26 to 111 s each on 16 vCPUs (AMD EPYC, Intel Xeon).", "rev-vdW-DF2 force constants of an adsorbate by finite differences in our DFT code (71 atoms): 716 s on 16 vCPUs (Intel Xeon)."]}